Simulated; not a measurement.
{"formula": "Li4P2O8·4H2O", "space_group": "P2_1/c", "property": "infrared spectrum", "method": {"name": "r²SCAN, from the harmonic vibrations at Γ and the Born charges", "program": "dft", "known_error": "In our tests of r²SCAN on 200 measured infrared and Raman lines of 41 crystals, half of the frequencies were within 1.6% and nine in ten within 7%, soft ones worst, but no intensity was compared with a measurement."}, "notes": ["By symmetry, the optical modes are 39Ag + 39Bg, seen in Raman spectra alone; and 38Au + 37Bu, seen in infrared spectra alone.", "Only a few kinds of bond are examined in naming a mode's motion, so it may also stretch others.", "The lines are at their harmonic, transverse frequencies, and a negative one is imaginary. Stability away from Γ wasn't calculated. Intensities are areas, averaged over directions and for a mole of the formula as it's written. A relative one has the largest as 100, and is null where symmetry forbids the line. Brackets give the direction of the field that is absorbed. Only the main shares of the kinetic energy are given.", "Harmonic stretches of bonds to H lie several per cent above the real ones.", "The remaining notes are on the crystal's structure and ground state.", "The gap in r²SCAN is typically 20 to 30% too narrow, by our tests."], "caution": "Some of these results are doubtful; see the notes after them.", "structure": {"cell": {"a": 7.896, "b": 4.956, "c": 13.375, "beta": 112}, "sites": [["Li", "4e", 0.0069, 0.0561, 0.3222], ["Li", "4e", 0.3821, 0.5722, 0.2481], ["H", "4e", 0.2189, 0.0452, 0.5167], ["H", "4e", 0.2902, 0.4026, 0.4081], ["H", "4e", 0.2928, 0.6211, 0.9419], ["H", "4e", 0.483, 0.4889, 0.4187], ["P", "4e", 0.1831, 0.0499, 0.1503], ["O", "4e", 0.0664, 0.5719, 0.7056], ["O", "4e", 0.0958, 0.5482, 0.523], ["O", "4e", 0.1871, 0.1434, 0.6514], ["O", "4e", 0.2388, 0.0514, 0.4491], ["O", "4e", 0.3581, 0.5535, 0.3944], ["O", "4e", 0.3718, 0.5767, 0.6831]], "relaxed_in": "r²SCAN", "starting_structure": "a calculated one from the Materials Project"}, "values": {"infrared_active_lines": 75, "strongest_line_cm-1": 3581, "its_intensity_km_per_mol": 2028, "total_intensity_km_per_mol": 15154, "highest_polar_longitudinal_frequency_cm-1": 3710, "lines": [{"frequency_cm-1": -50, "symmetry": "Bu (⊥ b)", "relative_intensity": 15, "raman_active": false, "kinetic_energy": "O 59%, H 34%"}, {"frequency_cm-1": -24, "symmetry": "Au (∥ b)", "relative_intensity": 0, "raman_active": false, "kinetic_energy": "O 71%, H 23%", "motion": "shifts H₂O groups"}, {"frequency_cm-1": 57, "symmetry": "Bg", "relative_intensity": null, "raman_active": true, "kinetic_energy": "O 68%, P 19%", "motion": "turns P₂O₈ groups"}, {"frequency_cm-1": 64, "symmetry": "Ag", "relative_intensity": null, "raman_active": true, "kinetic_energy": "O 62%, P 26%", "motion": "turns P₂O₈ groups"}, {"frequency_cm-1": 97, "symmetry": "Bg", "relative_intensity": null, "raman_active": true, "kinetic_energy": "O 88%", "motion": "shifts H₂O groups"}, {"frequency_cm-1": 97, "symmetry": "Au (∥ b)", "relative_intensity": 0, "raman_active": false, "kinetic_energy": "O 74%, P 15%"}, {"frequency_cm-1": 98, "symmetry": "Ag", "relative_intensity": null, "raman_active": true, "kinetic_energy": "O 87%", "motion": "shifts H₂O groups"}, {"frequency_cm-1": 100, "symmetry": "Bu (⊥ b)", "relative_intensity": 2, "raman_active": false, "kinetic_energy": "O 79%", "motion": "shifts H₂O groups"}, {"frequency_cm-1": 107, "symmetry": "Au (∥ b)", "relative_intensity": 0, "raman_active": false, "kinetic_energy": "O 77%", "motion": "shifts H₂O groups"}, {"frequency_cm-1": 114, "symmetry": "Bu (⊥ b)", "relative_intensity": 0, "raman_active": false, "kinetic_energy": "O 84%", "motion": "bends P₂O₈ groups"}, {"frequency_cm-1": 115, "symmetry": "Ag", "relative_intensity": null, "raman_active": true, "kinetic_energy": "O 76%, P 15%", "motion": "turns P₂O₈ groups"}, {"frequency_cm-1": 116, "symmetry": "Au (∥ b)", "relative_intensity": 0, "raman_active": false, "kinetic_energy": "O 67%, P 23%", "motion": "shifts P₂O₈ groups"}, {"frequency_cm-1": 127, "symmetry": "Bu (⊥ b)", "relative_intensity": 0, "raman_active": false, "kinetic_energy": "O 74%, P 17%"}, {"frequency_cm-1": 128, "symmetry": "Au (∥ b)", "relative_intensity": 0, "raman_active": false, "kinetic_energy": "O 89%", "motion": "bends P₂O₈ groups"}, {"frequency_cm-1": 134, "symmetry": "Bg", "relative_intensity": null, "raman_active": true, "kinetic_energy": "O 70%, Li 16%"}, {"frequency_cm-1": 139, "symmetry": "Ag", "relative_intensity": null, "raman_active": true, "kinetic_energy": "O 76%, Li 16%"}, {"frequency_cm-1": 146, "symmetry": "Bu (⊥ b)", "relative_intensity": 3, "raman_active": false, "kinetic_energy": "O 79%"}, {"frequency_cm-1": 146, "symmetry": "Bg", "relative_intensity": null, "raman_active": true, "kinetic_energy": "O 70%, P 20%"}, {"frequency_cm-1": 147, "symmetry": "Ag", "relative_intensity": null, "raman_active": true, "kinetic_energy": "O 82%", "motion": "shifts H₂O groups"}, {"frequency_cm-1": 154, "symmetry": "Au (∥ b)", "relative_intensity": 0, "raman_active": false, "kinetic_energy": "O 87%"}, {"frequency_cm-1": 156, "symmetry": "Bg", "relative_intensity": null, "raman_active": true, "kinetic_energy": "O 79%", "motion": "shifts H₂O groups"}, {"frequency_cm-1": 163, "symmetry": "Au (∥ b)", "relative_intensity": 0, "raman_active": false, "kinetic_energy": "O 82%", "motion": "shifts H₂O groups"}, {"frequency_cm-1": 180, "symmetry": "Bu (⊥ b)", "relative_intensity": 2, "raman_active": false, "kinetic_energy": "O 84%", "motion": "shifts H₂O groups"}, {"frequency_cm-1": 181, "symmetry": "Bu (⊥ b)", "relative_intensity": 2, "raman_active": false, "kinetic_energy": "O 84%", "motion": "shifts H₂O groups"}, {"frequency_cm-1": 181, "symmetry": "Ag", "relative_intensity": null, "raman_active": true, "kinetic_energy": "O 88%"}, {"frequency_cm-1": 184, "symmetry": "Au (∥ b)", "relative_intensity": 0, "raman_active": false, "kinetic_energy": "O 81%"}, {"frequency_cm-1": 187, "symmetry": "Bg", "relative_intensity": null, "raman_active": true, "kinetic_energy": "O 79%"}, {"frequency_cm-1": 200, "symmetry": "Bg", "relative_intensity": null, "raman_active": true, "kinetic_energy": "O 86%"}, {"frequency_cm-1": 200, "symmetry": "Ag", "relative_intensity": null, "raman_active": true, "kinetic_energy": "O 80%"}, {"frequency_cm-1": 201, "symmetry": "Au (∥ b)", "relative_intensity": 0, "raman_active": false, "kinetic_energy": "O 75%", "motion": "shifts H₂O groups"}, {"frequency_cm-1": 208, "symmetry": "Bu (⊥ b)", "relative_intensity": 1, "raman_active": false, "kinetic_energy": "O 80%"}, {"frequency_cm-1": 210, "symmetry": "Ag", "relative_intensity": null, "raman_active": true, "kinetic_energy": "O 80%"}, {"frequency_cm-1": 218, "symmetry": "Au (∥ b)", "relative_intensity": 0, "raman_active": false, "kinetic_energy": "O 83%"}, {"frequency_cm-1": 227, "symmetry": "Bg", "relative_intensity": null, "raman_active": true, "kinetic_energy": "O 76%, H 16%", "motion": "shifts H₂O groups"}, {"frequency_cm-1": 230, "symmetry": "Ag", "relative_intensity": null, "raman_active": true, "kinetic_energy": "O 85%", "motion": "shifts H₂O groups"}, {"frequency_cm-1": 242, "symmetry": "Ag", "relative_intensity": null, "raman_active": true, "kinetic_energy": "O 73%", "motion": "bends P₂O₈ groups"}, {"frequency_cm-1": 243, "symmetry": "Bg", "relative_intensity": null, "raman_active": true, "kinetic_energy": "O 93%"}, {"frequency_cm-1": 248, "symmetry": "Bg", "relative_intensity": null, "raman_active": true, "kinetic_energy": "O 74%"}, {"frequency_cm-1": 250, "symmetry": "Au (∥ b)", "relative_intensity": 0, "raman_active": false, "kinetic_energy": "O 86%", "motion": "shifts H₂O groups"}, {"frequency_cm-1": 255, "symmetry": "Bu (⊥ b)", "relative_intensity": 2, "raman_active": false, "kinetic_energy": "O 84%", "motion": "shifts H₂O groups"}, {"frequency_cm-1": 260, "symmetry": "Bu (⊥ b)", "relative_intensity": 6, "raman_active": false, "kinetic_energy": "O 85%", "motion": "bends P₂O₈ groups"}, {"frequency_cm-1": 265, "symmetry": "Bg", "relative_intensity": null, "raman_active": true, "kinetic_energy": "O 87%", "motion": "shifts H₂O groups"}, {"frequency_cm-1": 266, "symmetry": "Ag", "relative_intensity": null, "raman_active": true, "kinetic_energy": "O 89%", "motion": "shifts H₂O groups"}, {"frequency_cm-1": 309, "symmetry": "Bu (⊥ b)", "relative_intensity": 18, "raman_active": false, "kinetic_energy": "O 58%, Li 32%"}, {"frequency_cm-1": 309, "symmetry": "Bg", "relative_intensity": null, "raman_active": true, "kinetic_energy": "O 87%", "motion": "bends P₂O₈ groups"}, {"frequency_cm-1": 316, "symmetry": "Ag", "relative_intensity": null, "raman_active": true, "kinetic_energy": "O 67%, Li 21%", "motion": "bends P₂O₈ groups"}, {"frequency_cm-1": 316, "symmetry": "Au (∥ b)", "relative_intensity": 3, "raman_active": false, "kinetic_energy": "Li 50%, O 25%, H 24%"}, {"frequency_cm-1": 334, "symmetry": "Ag", "relative_intensity": null, "raman_active": true, "kinetic_energy": "Li 40%, O 34%, H 23%"}, {"frequency_cm-1": 334, "symmetry": "Bg", "relative_intensity": null, "raman_active": true, "kinetic_energy": "Li 63%, O 30%"}, {"frequency_cm-1": 336, "symmetry": "Au (∥ b)", "relative_intensity": 0, "raman_active": false, "kinetic_energy": "O 55%, Li 32%"}, {"frequency_cm-1": 340, "symmetry": "Bu (⊥ b)", "relative_intensity": 3, "raman_active": false, "kinetic_energy": "O 47%, Li 40%"}, {"frequency_cm-1": 353, "symmetry": "Bu (⊥ b)", "relative_intensity": 16, "raman_active": false, "kinetic_energy": "H 57%, Li 27%, O 16%", "motion": "turns H₂O groups"}, {"frequency_cm-1": 363, "symmetry": "Bg", "relative_intensity": null, "raman_active": true, "kinetic_energy": "H 52%, O 30%, Li 16%"}, {"frequency_cm-1": 364, "symmetry": "Au (∥ b)", "relative_intensity": 7, "raman_active": false, "kinetic_energy": "O 54%, Li 40%"}, {"frequency_cm-1": 365, "symmetry": "Ag", "relative_intensity": null, "raman_active": true, "kinetic_energy": "Li 67%, O 28%"}, {"frequency_cm-1": 379, "symmetry": "Au (∥ b)", "relative_intensity": 0, "raman_active": false, "kinetic_energy": "H 47%, Li 29%, O 23%"}, {"frequency_cm-1": 382, "symmetry": "Ag", "relative_intensity": null, "raman_active": true, "kinetic_energy": "H 53%, Li 26%, O 21%"}, {"frequency_cm-1": 385, "symmetry": "Bu (⊥ b)", "relative_intensity": 4, "raman_active": false, "kinetic_energy": "O 78%, Li 20%", "motion": "bends P₂O₈ groups"}, {"frequency_cm-1": 386, "symmetry": "Bu (⊥ b)", "relative_intensity": 5, "raman_active": false, "kinetic_energy": "O 40%, H 30%, Li 26%"}, {"frequency_cm-1": 391, "symmetry": "Au (∥ b)", "relative_intensity": 0, "raman_active": false, "kinetic_energy": "Li 49%, H 25%, O 24%"}, {"frequency_cm-1": 393, "symmetry": "Bg", "relative_intensity": null, "raman_active": true, "kinetic_energy": "O 53%, H 29%, Li 16%"}, {"frequency_cm-1": 398, "symmetry": "Ag", "relative_intensity": null, "raman_active": true, "kinetic_energy": "O 48%, Li 42%"}, {"frequency_cm-1": 419, "symmetry": "Au (∥ b)", "relative_intensity": 0, "raman_active": false, "kinetic_energy": "Li 48%, O 42%"}, {"frequency_cm-1": 422, "symmetry": "Bg", "relative_intensity": null, "raman_active": true, "kinetic_energy": "Li 82%"}, {"frequency_cm-1": 425, "symmetry": "Bu (⊥ b)", "relative_intensity": 4, "raman_active": false, "kinetic_energy": "Li 83%"}, {"frequency_cm-1": 439, "symmetry": "Ag", "relative_intensity": null, "raman_active": true, "kinetic_energy": "Li 67%, O 26%"}, {"frequency_cm-1": 446, "symmetry": "Au (∥ b)", "relative_intensity": 11, "raman_active": false, "kinetic_energy": "Li 57%, O 29%"}, {"frequency_cm-1": 450, "symmetry": "Bu (⊥ b)", "relative_intensity": 8, "raman_active": false, "kinetic_energy": "Li 62%, O 26%"}, {"frequency_cm-1": 455, "symmetry": "Bg", "relative_intensity": null, "raman_active": true, "kinetic_energy": "Li 69%, O 21%"}, {"frequency_cm-1": 460, "symmetry": "Ag", "relative_intensity": null, "raman_active": true, "kinetic_energy": "Li 69%, O 20%"}, {"frequency_cm-1": 469, "symmetry": "Au (∥ b)", "relative_intensity": 8, "raman_active": false, "kinetic_energy": "Li 73%, O 23%"}, {"frequency_cm-1": 470, "symmetry": "Ag", "relative_intensity": null, "raman_active": true, "kinetic_energy": "Li 69%, O 20%"}, {"frequency_cm-1": 475, "symmetry": "Bg", "relative_intensity": null, "raman_active": true, "kinetic_energy": "Li 56%, O 35%"}, {"frequency_cm-1": 481, "symmetry": "Ag", "relative_intensity": null, "raman_active": true, "kinetic_energy": "Li 64%, O 29%"}, {"frequency_cm-1": 482, "symmetry": "Au (∥ b)", "relative_intensity": 2, "raman_active": false, "kinetic_energy": "O 47%, Li 45%"}, {"frequency_cm-1": 485, "symmetry": "Bg", "relative_intensity": null, "raman_active": true, "kinetic_energy": "Li 63%, O 31%"}, {"frequency_cm-1": 485, "symmetry": "Bu (⊥ b)", "relative_intensity": 15, "raman_active": false, "kinetic_energy": "Li 53%, O 41%"}, {"frequency_cm-1": 489, "symmetry": "Bu (⊥ b)", "relative_intensity": 7, "raman_active": false, "kinetic_energy": "Li 61%, O 18%, H 17%"}, {"frequency_cm-1": 507, "symmetry": "Bg", "relative_intensity": null, "raman_active": true, "kinetic_energy": "Li 64%, O 17%"}, {"frequency_cm-1": 517, "symmetry": "Au (∥ b)", "relative_intensity": 2, "raman_active": false, "kinetic_energy": "O 37%, Li 30%, H 20%"}, {"frequency_cm-1": 527, "symmetry": "Bu (⊥ b)", "relative_intensity": 20, "raman_active": false, "kinetic_energy": "O 58%, Li 19%", "motion": "bends P₂O₈ groups"}, {"frequency_cm-1": 541, "symmetry": "Ag", "relative_intensity": null, "raman_active": true, "kinetic_energy": "O 54%, H 26%", "motion": "bends P₂O₈ groups"}, {"frequency_cm-1": 544, "symmetry": "Bu (⊥ b)", "relative_intensity": 2, "raman_active": false, "kinetic_energy": "O 53%, H 25%", "motion": "bends P₂O₈ groups"}, {"frequency_cm-1": 551, "symmetry": "Bg", "relative_intensity": null, "raman_active": true, "kinetic_energy": "O 51%, Li 20%, P 19%", "motion": "bends P₂O₈ groups"}, {"frequency_cm-1": 552, "symmetry": "Bu (⊥ b)", "relative_intensity": 25, "raman_active": false, "kinetic_energy": "O 46%, H 23%, Li 17%", "motion": "bends P₂O₈ groups"}, {"frequency_cm-1": 555, "symmetry": "Au (∥ b)", "relative_intensity": 15, "raman_active": false, "kinetic_energy": "O 51%, H 27%", "motion": "bends P₂O₈ groups"}, {"frequency_cm-1": 557, "symmetry": "Au (∥ b)", "relative_intensity": 0, "raman_active": false, "kinetic_energy": "O 49%, H 25%, Li 15%", "motion": "bends P₂O₈ groups"}, {"frequency_cm-1": 559, "symmetry": "Ag", "relative_intensity": null, "raman_active": true, "kinetic_energy": "O 48%, H 23%, Li 17%", "motion": "bends P₂O₈ groups"}, {"frequency_cm-1": 580, "symmetry": "Bg", "relative_intensity": null, "raman_active": true, "kinetic_energy": "H 74%", "motion": "turns H₂O groups"}, {"frequency_cm-1": 583, "symmetry": "Ag", "relative_intensity": null, "raman_active": true, "kinetic_energy": "O 59%, P 25%", "motion": "bends P₂O₈ groups"}, {"frequency_cm-1": 584, "symmetry": "Au (∥ b)", "relative_intensity": 2, "raman_active": false, "kinetic_energy": "O 45%, H 23%, Li 21%"}, {"frequency_cm-1": 585, "symmetry": "Bg", "relative_intensity": null, "raman_active": true, "kinetic_energy": "O 52%, P 18%, H 17%", "motion": "bends P₂O₈ groups"}, {"frequency_cm-1": 599, "symmetry": "Au (∥ b)", "relative_intensity": 0, "raman_active": false, "kinetic_energy": "H 45%, O 35%, Li 15%"}, {"frequency_cm-1": 600, "symmetry": "Bu (⊥ b)", "relative_intensity": 11, "raman_active": false, "kinetic_energy": "Li 39%, H 28%, O 28%"}, {"frequency_cm-1": 601, "symmetry": "Ag", "relative_intensity": null, "raman_active": true, "kinetic_energy": "H 50%, O 27%"}, {"frequency_cm-1": 614, "symmetry": "Bu (⊥ b)", "relative_intensity": 4, "raman_active": false, "kinetic_energy": "H 43%, O 32%, Li 15%"}, {"frequency_cm-1": 615, "symmetry": "Bg", "relative_intensity": null, "raman_active": true, "kinetic_energy": "O 61%, P 20%, Li 16%", "motion": "bends P₂O₈ groups"}, {"frequency_cm-1": 679, "symmetry": "Au (∥ b)", "relative_intensity": 8, "raman_active": false, "kinetic_energy": "H 79%", "motion": "turns H₂O groups"}, {"frequency_cm-1": 680, "symmetry": "Bu (⊥ b)", "relative_intensity": 6, "raman_active": false, "kinetic_energy": "H 79%", "motion": "turns H₂O groups"}, {"frequency_cm-1": 693, "symmetry": "Ag", "relative_intensity": null, "raman_active": true, "kinetic_energy": "H 83%", "motion": "turns H₂O groups"}, {"frequency_cm-1": 709, "symmetry": "Bg", "relative_intensity": null, "raman_active": true, "kinetic_energy": "H 78%", "motion": "turns H₂O groups"}, {"frequency_cm-1": 728, "symmetry": "Ag", "relative_intensity": null, "raman_active": true, "kinetic_energy": "H 82%", "motion": "turns H₂O groups"}, {"frequency_cm-1": 731, "symmetry": "Au (∥ b)", "relative_intensity": 7, "raman_active": false, "kinetic_energy": "H 73%, O 18%", "motion": "turns H₂O groups"}, {"frequency_cm-1": 736, "symmetry": "Bu (⊥ b)", "relative_intensity": 28, "raman_active": false, "kinetic_energy": "H 78%", "motion": "turns H₂O groups"}, {"frequency_cm-1": 744, "symmetry": "Bg", "relative_intensity": null, "raman_active": true, "kinetic_energy": "H 82%", "motion": "turns H₂O groups"}, {"frequency_cm-1": 772, "symmetry": "Bu (⊥ b)", "relative_intensity": 18, "raman_active": false, "kinetic_energy": "O 47%, P 27%, H 19%", "motion": "stretches P–O"}, {"frequency_cm-1": 804, "symmetry": "Au (∥ b)", "relative_intensity": 0, "raman_active": false, "kinetic_energy": "H 42%, O 40%, P 18%", "motion": "stretches P–O"}, {"frequency_cm-1": 804, "symmetry": "Ag", "relative_intensity": null, "raman_active": true, "kinetic_energy": "O 81%"}, {"frequency_cm-1": 807, "symmetry": "Bg", "relative_intensity": null, "raman_active": true, "kinetic_energy": "O 85%"}, {"frequency_cm-1": 810, "symmetry": "Ag", "relative_intensity": null, "raman_active": true, "kinetic_energy": "H 94%", "motion": "turns H₂O groups"}, {"frequency_cm-1": 811, "symmetry": "Bg", "relative_intensity": null, "raman_active": true, "kinetic_energy": "H 91%", "motion": "turns H₂O groups"}, {"frequency_cm-1": 835, "symmetry": "Bu (⊥ b)", "relative_intensity": 6, "raman_active": false, "kinetic_energy": "H 93%", "motion": "turns H₂O groups"}, {"frequency_cm-1": 845, "symmetry": "Ag", "relative_intensity": null, "raman_active": true, "kinetic_energy": "H 78%, O 21%", "motion": "turns H₂O groups"}, {"frequency_cm-1": 847, "symmetry": "Au (∥ b)", "relative_intensity": 3, "raman_active": false, "kinetic_energy": "H 80%", "motion": "turns H₂O groups"}, {"frequency_cm-1": 848, "symmetry": "Bg", "relative_intensity": null, "raman_active": true, "kinetic_energy": "H 87%", "motion": "turns H₂O groups"}, {"frequency_cm-1": 884, "symmetry": "Bg", "relative_intensity": null, "raman_active": true, "kinetic_energy": "O 86%", "motion": "stretches P–O"}, {"frequency_cm-1": 885, "symmetry": "Ag", "relative_intensity": null, "raman_active": true, "kinetic_energy": "O 82%"}, {"frequency_cm-1": 983, "symmetry": "Bu (⊥ b)", "relative_intensity": 21, "raman_active": false, "kinetic_energy": "O 92%", "motion": "stretches P–O symmetrically"}, {"frequency_cm-1": 1001, "symmetry": "Au (∥ b)", "relative_intensity": 3, "raman_active": false, "kinetic_energy": "O 85%", "motion": "stretches P–O symmetrically"}, {"frequency_cm-1": 1020, "symmetry": "Ag", "relative_intensity": null, "raman_active": true, "kinetic_energy": "O 81%, P 17%", "motion": "stretches P–O symmetrically"}, {"frequency_cm-1": 1026, "symmetry": "Bg", "relative_intensity": null, "raman_active": true, "kinetic_energy": "O 80%, P 17%", "motion": "stretches P–O symmetrically"}, {"frequency_cm-1": 1116, "symmetry": "Au (∥ b)", "relative_intensity": 57, "raman_active": false, "kinetic_energy": "O 57%, P 43%", "motion": "stretches P–O antisymmetrically"}, {"frequency_cm-1": 1117, "symmetry": "Bu (⊥ b)", "relative_intensity": 19, "raman_active": false, "kinetic_energy": "O 56%, P 43%", "motion": "stretches P–O antisymmetrically"}, {"frequency_cm-1": 1119, "symmetry": "Ag", "relative_intensity": null, "raman_active": true, "kinetic_energy": "O 56%, P 43%", "motion": "stretches P–O antisymmetrically"}, {"frequency_cm-1": 1123, "symmetry": "Bg", "relative_intensity": null, "raman_active": true, "kinetic_energy": "O 55%, P 43%", "motion": "stretches P–O antisymmetrically"}, {"frequency_cm-1": 1150, "symmetry": "Bu (⊥ b)", "relative_intensity": 46, "raman_active": false, "kinetic_energy": "O 57%, P 43%", "motion": "stretches P–O antisymmetrically"}, {"frequency_cm-1": 1157, "symmetry": "Bg", "relative_intensity": null, "raman_active": true, "kinetic_energy": "O 57%, P 42%", "motion": "stretches P–O antisymmetrically"}, {"frequency_cm-1": 1191, "symmetry": "Ag", "relative_intensity": null, "raman_active": true, "kinetic_energy": "O 55%, P 44%", "motion": "stretches P–O antisymmetrically"}, {"frequency_cm-1": 1192, "symmetry": "Au (∥ b)", "relative_intensity": 4, "raman_active": false, "kinetic_energy": "O 56%, P 43%", "motion": "stretches P–O antisymmetrically"}, {"frequency_cm-1": 1624, "symmetry": "Ag", "relative_intensity": null, "raman_active": true, "kinetic_energy": "H 92%", "motion": "bends H₂O groups"}, {"frequency_cm-1": 1625, "symmetry": "Bg", "relative_intensity": null, "raman_active": true, "kinetic_energy": "H 92%", "motion": "bends H₂O groups"}, {"frequency_cm-1": 1628, "symmetry": "Bu (⊥ b)", "relative_intensity": 6, "raman_active": false, "kinetic_energy": "H 93%", "motion": "bends H₂O groups"}, {"frequency_cm-1": 1632, "symmetry": "Au (∥ b)", "relative_intensity": 18, "raman_active": false, "kinetic_energy": "H 93%", "motion": "bends H₂O groups"}, {"frequency_cm-1": 1637, "symmetry": "Ag", "relative_intensity": null, "raman_active": true, "kinetic_energy": "H 93%", "motion": "bends H₂O groups"}, {"frequency_cm-1": 1639, "symmetry": "Bg", "relative_intensity": null, "raman_active": true, "kinetic_energy": "H 93%", "motion": "bends H₂O groups"}, {"frequency_cm-1": 1655, "symmetry": "Au (∥ b)", "relative_intensity": 0, "raman_active": false, "kinetic_energy": "H 93%", "motion": "bends H₂O groups"}, {"frequency_cm-1": 1657, "symmetry": "Bu (⊥ b)", "relative_intensity": 0, "raman_active": false, "kinetic_energy": "H 93%", "motion": "bends H₂O groups"}, {"frequency_cm-1": 3481, "symmetry": "Ag", "relative_intensity": null, "raman_active": true, "kinetic_energy": "H 95%", "motion": "stretches O–H"}, {"frequency_cm-1": 3482, "symmetry": "Bg", "relative_intensity": null, "raman_active": true, "kinetic_energy": "H 95%", "motion": "stretches O–H"}, {"frequency_cm-1": 3482, "symmetry": "Bu (⊥ b)", "relative_intensity": 5, "raman_active": false, "kinetic_energy": "H 95%", "motion": "stretches O–H"}, {"frequency_cm-1": 3483, "symmetry": "Au (∥ b)", "relative_intensity": 85, "raman_active": false, "kinetic_energy": "H 95%", "motion": "stretches O–H"}, {"frequency_cm-1": 3565, "symmetry": "Bg", "relative_intensity": null, "raman_active": true, "kinetic_energy": "H 95%", "motion": "stretches O–H"}, {"frequency_cm-1": 3566, "symmetry": "Ag", "relative_intensity": null, "raman_active": true, "kinetic_energy": "H 95%", "motion": "stretches O–H"}, {"frequency_cm-1": 3569, "symmetry": "Bu (⊥ b)", "relative_intensity": 13, "raman_active": false, "kinetic_energy": "H 95%", "motion": "stretches O–H"}, {"frequency_cm-1": 3570, "symmetry": "Au (∥ b)", "relative_intensity": 11, "raman_active": false, "kinetic_energy": "H 95%", "motion": "stretches O–H"}, {"frequency_cm-1": 3581, "symmetry": "Bu (⊥ b)", "relative_intensity": 100, "raman_active": false, "kinetic_energy": "H 93%", "motion": "stretches O–H antisymmetrically"}, {"frequency_cm-1": 3590, "symmetry": "Ag", "relative_intensity": null, "raman_active": true, "kinetic_energy": "H 93%", "motion": "stretches O–H antisymmetrically"}, {"frequency_cm-1": 3592, "symmetry": "Au (∥ b)", "relative_intensity": 15, "raman_active": false, "kinetic_energy": "H 92%", "motion": "stretches O–H antisymmetrically"}, {"frequency_cm-1": 3595, "symmetry": "Bg", "relative_intensity": null, "raman_active": true, "kinetic_energy": "H 93%", "motion": "stretches O–H antisymmetrically"}, {"frequency_cm-1": 3683, "symmetry": "Ag", "relative_intensity": null, "raman_active": true, "kinetic_energy": "H 94%", "motion": "stretches O–H"}, {"frequency_cm-1": 3684, "symmetry": "Bg", "relative_intensity": null, "raman_active": true, "kinetic_energy": "H 94%", "motion": "stretches O–H"}, {"frequency_cm-1": 3698, "symmetry": "Au (∥ b)", "relative_intensity": 1, "raman_active": false, "kinetic_energy": "H 94%", "motion": "stretches O–H"}, {"frequency_cm-1": 3699, "symmetry": "Bu (⊥ b)", "relative_intensity": 37, "raman_active": false, "kinetic_energy": "H 94%", "motion": "stretches O–H"}]}, "ground_state": {"method": "r²SCAN", "program": "dft", "energy_above_hull_meV_per_atom": 62, "magnetic_order": "none"}, "notes_on_the_results": {"notes": ["The second strongest line, at 3483 cm⁻¹, is 85% as strong as the strongest, so a small error could make them change places.", "The Born charges, as means over directions and each element's atoms, are 1.04 for Li, 0.52 for H, 3.12 for P and −1.21 for O. A line's dipole needn't follow from the mean Born charges, since their principal values run from 0.23 to 0.94 for H and from −2.30 to −0.45 for O.", "The lowest vibration at Γ, at 50i cm⁻¹, is too near zero to tell whether the crystal would distort."]}, "run_times": {"this_property": ["r²SCAN DFPT Γ-point phonons, permittivity and Born charges with their ground state (52 atoms, 18 k-points, further k-points of its own for the field's response): 2.0 min on 16 vCPUs (Intel Xeon)."]}}